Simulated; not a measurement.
{"material": "amorphous Ga₀.₈B₀.₂O₁.₀₉N₀.₂₇ on 4H-SiC", "family": "amorphous insulators on GaN and silicon carbide", "design": {"channel": "4H-SiC", "host": "Ga", "guest": "B", "share": 0.2, "nitrogen": 0.2}, "what": "band alignment of amorphous Ga₀.₈B₀.₂O₁.₀₉N₀.₂₇ on 4H-SiC(0001)", "method": "The line-up is the mean of 10 stacks in r²SCAN, and the insulator's edges are the median of 6 vibrating cells in dielectric-dependent PBE0. All were quenched with the learned potential PET-MAD. The channel's edges are HSE06's, with spin–orbit coupling. The code is our DFT code, but for the channel's lattice and spin–orbit shift and the permittivity, which are VASP's. The interfaces are abrupt, with no interlayer. A stack has a gap if r²SCAN gives it over 0.3 eV at its one k-point. The others are averaged in, and the barriers are unsound if they are the majority. The optical permittivity is from r²SCAN in VASP.", "check_against_measurements": {"summary": "Barriers for holes were compared with 18 photoemission values from three groups, mostly of simple oxides on GaN. A change of insulator within one group's values was 0.63 eV off, against 1.03 eV for predicting no change, but among the metal oxides alone it was hardly better than predicting no change. Barriers for electrons failed the same check (1.6 eV off, no better than no change), and oxynitrides, the interface's own dipole and the other properties are unchecked.", "properties": {"barrier for holes": {"bar": "missed, with an error in a change of 0.63 eV, where 0.5 was allowed and predicting no change gives 1.03", "least_change_taken_as_resolved": "0.65 eV"}}, "failed": {"barrier for electrons": "an error in a change of 1.63 eV, against a bar of 0.50 and 1.60 for predicting no change"}}, "known_limit": "Against 12 measured cases on GaN and SiC, ten of this method's conduction edges were within about 0.8 eV, as often high as low. MgO's was about 3 eV too low, and that of an oxide of Al and Ti 1.5 eV too high. So a change in the barrier for electrons between insulators was no better than predicting none.", "caveats": ["By our own rule, a cell is partly crystallised if its cations' strongest Bragg peak is over half a perfect crystal's. Glassy ones have 0.15 to 0.4 of it, and some lie between.", "The hybrid's gaps of these glasses can miss those of real films by about 2 eV either way. Silica's is 9.9 eV against a measured 8.9 (Afanas'ev and Stesmans, 2000), and MgO's barriers on GaN are 2.3 eV for holes and 0.1 for electrons, against a measured 1.2 and 2.8 (Supardan and colleagues, 2019)."], "percent_of_stacks_with_a_gap": 90.0, "channel_gap_ev": 3.137, "values": {"electron_barrier_ev": -0.427, "hole_barrier_ev": 1.614, "insulator_gap_ev": 4.324, "density_g_cm3": 4.52, "optical_permittivity": 3.481}, "standard_errors_of_sampling": {"electron_barrier_ev": 0.113, "hole_barrier_ev": 0.122, "insulator_gap_ev": 0.053, "density_g_cm3": 0.027, "optical_permittivity": 0.026}, "partly_crystallised_but_counted_with_the_rest": {"stacks": "0 of 10", "cells_of_the_glass": "0 of 6"}, "definitions": "The barrier for holes is the channel's valence edge less the insulator's, and that for electrons is the insulator's conduction edge less the channel's. By our own rule, the glass's valence edge passes over one filled level for every 20 anions, which in oxides usually puts it 0.2 to 0.7 eV under the highest, and with nitrogen can put it further. Its conduction edge passes over up to as many empty levels that are spread over fewer than ten atoms.", "run_times": ["r²SCAN and HSE06 on the channel's crystal in our DFT code (8 atoms): 8 s on 16 vCPUs (Intel Xeon).", "melt, quench and vibrations of the glass with PET-MAD, 6 runs (130 atoms): 2,756 to 4,116 s each on 4 vCPUs (AMD EPYC).", "r²SCAN relaxation of the glass in our DFT code, 6 runs (130 atoms): 317 to 562 s each on 16 vCPUs (Intel Xeon).", "levels of the glass in our DFT code, once with HSE06 and twice with dielectric-dependent PBE0, 6 runs (130 atoms): 560 to 943 s each on 16 vCPUs (Intel Xeon).", "melt and quench of the insulator on the channel with PET-MAD, 10 runs (297 atoms): 691 to 2,737 s each on 16 vCPUs (AMD EPYC, Intel Xeon).", "r²SCAN relaxation of the stack in our DFT code, 10 runs (393 atoms): 170 to 499 s each on 16 vCPUs (Intel Xeon)."]}